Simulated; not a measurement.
{"formula": "CuMgGe2O6", "space_group": "C2/c", "property": "relaxed structure and formation energy", "method": {"name": "r²SCAN+U (U = 3 eV on Cu)", "program": "dft", "known_error": "On oxides, oxysalts and halides of mono- and divalent Cu in our tests, each left out of the fit of its elements' energies, it missed measured formation enthalpies by 0.02 eV per atom on average. Its competing phases and elements may have used any of our builds. Put on one zero, their energies agreed within 0.13 meV per atom in nine of ten, but about one magnetic run in fifty ended in another state."}, "notes": ["A learned potential took the relaxation's first steps, and DFT finished it. No distortion of lower symmetry was looked for, except any that an order of spins or orbitals brings, so the crystal may be unstable against one.", "The hull is built from a list of measured and predicted phases of these elements, in the same method. Most of those were relaxed by a learned potential and then loosely by DFT, which in a few left the potential's cell as it was.", "The energies of the metals with a U, and of O₂, F₂ and Cl₂, each have a shift that is fitted to measured formation enthalpies.", "A label such as O1 counts that element's sites, in the structure's order.", "The relaxed crystal is itself among the listed phases, one from the Materials Project.", "Its gap is called direct or indirect in the zone of the magnetic cell, which is twice as large as the crystal's primitive cell and folds its bands.", "In our tests on ten oxides and oxychlorides of divalent Cu, the gap in r²SCAN with a U missed measured ones by 0.4 eV on average, and was from 1.0 too narrow to 0.4 too wide.", "r²SCAN+U can choose the wrong magnetic order, or give one to a crystal that really has none."], "caution": "Some of these results are doubtful; see the notes after them.", "structure": {"cell": {"a": 9.659, "b": 9.165, "c": 5.101, "beta": 102.78}, "sites": [["Cu", "4e", 0, 0.0954, 0.25], ["Mg", "4e", 0, 0.7315, 0.25], ["Ge", "8f", 0.2003, 0.4062, 0.3028], ["O", "8f", 0.1135, 0.0959, 0.6181], ["O", "8f", 0.1194, 0.2619, 0.1209], ["O", "8f", 0.1415, 0.4314, 0.6101]], "relaxed_in": "r²SCAN+U (U = 3 eV on Cu)", "before_relaxation": {"source": "a calculated one from the Alexandria database", "space_group": "C2/c", "cell": {"a": 9.776, "b": 9.23, "c": 5.183, "beta": 102.44}, "sites": [["Cu", "4e", 0, 0.0977, 0.25], ["Mg", "4e", 0, 0.7327, 0.25], ["Ge", "8f", 0.2003, 0.4065, 0.3005], ["O", "8f", 0.1136, 0.0941, 0.6219], ["O", "8f", 0.1187, 0.2612, 0.1208], ["O", "8f", 0.1407, 0.4305, 0.6074]]}}, "values": {"formation_energy_eV_per_atom": -1.921, "energy_above_hull_meV_per_atom": 36, "band_gap_eV": 2.0, "gap_is_direct": false, "least_direct_gap_eV": 2.03, "density_g_per_cm3": 4.96, "volume_Å3_per_atom": 11.01, "magnetic_order": "antiferromagnetic", "kind_of_order_is_decided_in_this_method": true, "net_moment_μB_per_formula_unit": 0.0, "dimensions_of_bonding": 3, "is_polar": false, "nearest_neighbours_Å": {"Ge–O": 1.7, "Cu–O": 1.95, "Mg–O": 1.99}, "neighbours": {"Cu": "6 O (2 at 1.95, 2 at 2.10 and 2 at 2.25 Å) [CuO₆ octahedron, uneven bonds, angles 77 to 98°]", "Mg": "6 O (2 at 1.99, 2 at 2.12 and 2 at 2.24 Å) [MgO₆ octahedron, uneven bonds, angles 83 to 97°]", "Ge": "4 O at 1.70 to 1.81 Å [GeO₄ tetrahedron, angles 104 to 116°]", "O1": "1 Ge at 1.75 Å, 2 Cu at 1.95 and 2.25 Å and 1 Mg at 2.12 Å", "O2": "1 Ge at 1.70 Å, 1 Mg at 1.99 Å and 1 Cu at 2.10 Å", "O3": "2 Ge at 1.80 and 1.81 Å (117° apart) and 1 Mg at 2.24 Å"}, "shortest_distances_of_other_pairs_Å": {"Cu–Mg": 3.0, "Ge–Ge": 3.08, "Cu–Cu": 3.09, "Cu–Ge": 3.27, "Mg–Ge": 3.3}, "lowest_mixture_of_other_formulas": [{"formula": "MgGeO3", "space_group": "C2/c", "share_of_atoms": 0.5, "formation_energy_eV_per_atom": -2.44, "structure_is_from": "the Materials Project"}, {"formula": "GeO2", "space_group": "P4_2/mnm", "share_of_atoms": 0.3, "formation_energy_eV_per_atom": -1.917, "structure_is_from": "the Materials Project"}, {"formula": "CuO", "space_group": "C2/c", "share_of_atoms": 0.2, "formation_energy_eV_per_atom": -0.813, "structure_is_from": "the Materials Project"}], "energy_above_that_mixture_meV_per_atom": 36}, "notes_on_the_results": {"notes": ["Through its 6 O, Cu shares edges with 2 Cu and 3 Mg, and corners with 6 Ge. Through its 6 O, Mg shares edges with 3 Cu, and corners with 8 Ge. Through its 4 O, Ge shares corners with 3 Cu, 4 Mg and 2 Ge (Ge–O–Ge 117°).", "The formation energy is relative to Cu's fitted energy, hcp Mg, diamond Ge and O₂'s fitted energy.", "Another structure of this formula, one from the Materials Project in space group P2_1/c, lies 10 meV per atom above the crystal.", "Occupations of the d shells' natural orbitals, out of 1 for each spin, with U = 3 eV on Cu: Cu, majority 1.00 × 3, 0.99 × 2 and minority 1.00 × 3, 0.99, 0.26.", "The electrons with a U may settle in several states, and this is the lowest that a search found in this cell."]}, "run_times": {"relaxation_and_ground_state": ["The learned potential PET-MAD, first guess at the structure, which DFT may not use (20 atoms): 10 s on 4 vCPUs (AMD EPYC).", "r²SCAN+U single point, 9 runs: from 9 s (20 atoms, 48 k-points, light settings) to 22 s (20 atoms, 48 k-points, spin-polarised, light settings) on 4 vCPUs (AMD EPYC), summing to 2.6 min.", "r²SCAN+U single point, 12 runs (spin-polarised): from 9 s (20 atoms, 64 k-points, light settings) to 39 s (40 atoms, 96 k-points) on 16 vCPUs (AMD EPYC), summing to 3.3 min.", "r²SCAN+U search for the lowest filling of the orbitals, 2 runs (spin-polarised, light settings): 18 s (40 atoms, 6 k-points) and 43 s (20 atoms, 12 k-points) on 4 vCPUs (AMD EPYC).", "r²SCAN+U relaxation (20 atoms, 48 k-points, spin-polarised, 7 steps): 19 s on 16 vCPUs (AMD EPYC).", "r²SCAN+U single point with band energies, 2 runs (40 atoms, 96 k-points, spin-polarised): 33 s (bands at 10 k-points) and 78 s (bands at 66 k-points) on 16 vCPUs (AMD EPYC).", "Together these used 1.7 vCPU-hours."]}}